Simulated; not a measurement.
{"formula": "La4Ru3", "space_group": "C2/m", "property": "orbital make-up of the electronic states", "method": {"name": "r²SCAN, with Löwdin's projections of the states", "program": "our DFT code", "known_error": "In our tests on 61 crystals, our DFT code and VASP agreed within 0.05 eV on a centre and 1 point on a share nine times in ten, but another choice of orbitals often changes a share by 10 to 60% of itself, and typically moves a centre by 0.1 eV, or by 0.3 for an early metal's d and 0.7 for a metal's p."}, "notes": ["Our DFT code projects the states on free atoms' orbitals, made orthogonal by Löwdin's method, and our own script averages over energy, so counts and shares are approximate.", "A shell's centre is the mean energy of the middle 80% of its filled states, over all its element's atoms, and its marks are the means around their 10% and 90% points. Its count includes its share of the bonds, so a formally empty shell has one too.", "Energies are from the Fermi level, and states are counted down to −12 eV, or −17 for La 5d. A shell may have gaps between its marks, so its centre is a mean and needn't be a level. Weight in a distant band can pull a mark far out, and the centre too.", "Densities of states are of both spins, and are converged to about 5%, except beside narrow peaks and in dips. Those at the Fermi level are averaged over about 0.1 eV, so beside a steep edge they take in its tail.", "The rest of the states lies in shells that aren't named, such as most elements' outer s, or in no orbital, as between the atoms. Most metals' empty p shells aren't projected on, so their neighbours' counts and shares take in part of that weight.", "The d shell of La is wide enough to take in part of the neighbours' states, so its weight in the filled states and at the Fermi level can be too high.", "The f shell of La is empty in the free atom, so its count is mixed in from other states, and its weight in the filled states and at the Fermi level depends much on the projection."], "values": {"filled_shells": {"La 5d": {"electrons_per_atom": 2.2, "centre_eV": -1.92, "lower_mark_eV": -3.1, "upper_mark_eV": -0.5}, "La 4f": {"electrons_per_atom": 0.2, "centre_eV": -1.44, "lower_mark_eV": -2.6, "upper_mark_eV": -0.3}, "Ru 4d": {"electrons_per_atom": 7.4, "centre_eV": -1.82, "lower_mark_eV": -2.9, "upper_mark_eV": -0.7}}, "states_at_the_fermi_level_per_eV_per_atom": 0.53, "mean_states_per_eV_per_atom_in_ranges_from_the_fermi_level": {"−1.5 to 0 eV": 1.25, "−0.3 to 0 eV": 0.73, "0 to 0.3 eV": 0.53, "0 to 1.5 eV": 0.86}, "shares_at_the_fermi_level_percent": {"La 5d": 40, "Ru 4d": 37, "La 4f": 5, "the rest": 18}, "states_at_the_fermi_level_per_eV_per_atom_of_its_element": {"La 5d": 0.37, "La 4f": 0.05, "Ru 4d": 0.46}}, "structure": {"cell": {"a": 8.246, "b": 15.601, "c": 6.21, "beta": 120.02}, "sites": [["La", "4g", 0, 0.1758, 0], ["La", "4i", 0.3053, 0, 0.1831], ["La", "8j", 0.2375, 0.3611, 0.3339], ["Ru", "4i", 0.0074, 0, 0.2653], ["Ru", "8j", 0.1169, 0.299, 0.7382]], "relaxed_in": "r²SCAN", "starting_structure": "a calculated one, made by putting other elements into a structure from the Materials Project or the Crystallography Open Database and relaxing it with the learned potential PET-OMat"}, "ground_state": {"method": "r²SCAN", "program": "our DFT code", "energy_above_hull_meV_per_atom": 40, "magnetic_order": "none"}, "notes_on_the_results": {"notes": ["Within 1.5 eV of the Fermi level the density of states, per eV and atom and averaged over about 0.1 eV, is highest (2.00) at the lower end of that range. Within 1.5 eV of the Fermi level it is lowest (0.46) at +0.10 eV."]}, "run_times": {"this_property": ["Our DFT code, r²SCAN single point with density of states (14 atoms, 7×7×7 k-mesh, 12×12×12 k-mesh for the density of states): 2.2 min on 16 vCPUs (AMD EPYC)."]}}